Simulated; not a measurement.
{"formula": "GdS2", "space_group": "P2_1/c", "property": "lattice thermal conductivity", "of": {"temperature_K": 600}, "method": {"name": "the phonons' Boltzmann equation with three-phonon, four-phonon and isotope scattering but none by spins, and wave-like tunnelling between branches, on forces from r²SCAN", "program": "The DFT code, phono3py 4.13 and FourPhonon 1.3, with our own scripts for the force constants", "known_error": "In our test of r²SCAN near 300 K on 7 crystals with such strongly damped phonons, it was typically a factor of 1.4 from the measured value, and mostly too low. None of those was a metal or a magnet, or held hydrogen."}, "notes": ["The conductivity is a mean over directions, for the perfect lattice as it is at 0 K, whether or not that survives to this temperature.", "The force constants were fitted to the forces in 118 randomly displaced supercells, with Born charges found by perturbation theory with PBEsol, on the crystal as relaxed in that.", "The forces are those of the antiferromagnetic state that was calculated, at 0 K. Heat that the spins carry is left out, and so is their scattering of phonons. That scattering would lower the lattice's part, above all where the spins are disordered. In our test at 300 K, MnF₂, MnO and MnTe, and NiO and Fe₂O₃ with a U, came out at 0.7 to 1.4 times their measured conductivities, but Cr₂O₃ at 3.4 times.", "The strongest bonds set the cubic forces' share, which says little of a loosely held atom.", "The carriers' medians are weighted by the heat that each mode carries, and that of the free path needn't be the product of the other two. These medians follow whichever modes still carry the heat, so more scattering can raise them.", "Branches are counted from the lowest at each wavevector.", "The phonons' mesh has 735 wavevectors, and a listed mode's share of the heat is that of all its equivalent wavevectors together. The modes nearest Γ also stand for the longer waves that the mesh misses, so their shares, and those of the lowest frequencies, depend on the mesh.", "Tunnelling between branches is in the conductivity, and is left out of the shares of the heat and of the medians.", "An element's sites are numbered in the order in which the structure lists them.", "The heat capacity and the diffusivity too are the vibrations' alone.", "Wavevectors q are in the reciprocal axes of the conventional cell.", "The remaining notes are on the crystal's structure and ground state.", "r²SCAN can choose the wrong magnetic order, or give one to a crystal that really has none."], "caution": "Some of these results are doubtful; see the notes after them.", "values": {"conductivity_W_per_m_K": 1.5, "conductivity_by_axis_W_per_m_K": {"a": 1.4, "b": 1.5, "c": 1.5}, "principal_conductivities_W_per_m_K": [1.3, 1.5, 1.5], "isotopically_pure_conductivity_W_per_m_K": 1.5, "conductivity_in_100_nm_grains_W_per_m_K": 1.2, "conductivity_by_axis_within_one_100_nm_grain_W_per_m_K": {"a": 1.1, "b": 1.3, "c": 1.3}, "frequency_below_which_heat_is_carried_in_100_nm_grains_cm-1": {"50%": 60, "90%": 148}, "percent_of_heat_by_the_lowest_three_branches_in_100_nm_grains": 58, "lattice_thermal_diffusivity_mm2_per_s": 0.75, "isochoric_heat_capacity_MJ_per_m3_K": 1.95, "heat_carriers": {"median_free_path_nm": 9.3, "median_speed_km_per_s": 2.4, "median_lifetime_ps": 3.8, "percent_of_heat_capacity_that_carries_half_the_heat": 1.0}, "frequency_below_which_heat_is_carried_cm-1": {"50%": 50, "90%": 134}, "percent_of_heat_by_frequency_cm-1": {"0 to 25": 13, "25 to 50": 37, "50 to 75": 17, "75 to 100": 11, "100 to 125": 9, "125 to 150": 4, "150 to 175": 1, "175 to 200": 1, "200 to 225": 1, "over 225": 5}, "percent_of_heat_by_branch": {"1": 21, "2": 21, "3": 24, "4": 3, "5": 2, "6": 1, "7 to 36": 29}, "modes_that_carry_the_most_heat": [{"branch": 3, "at": "q = (1/7, 0, 0)", "equivalent_wavevectors": 2, "frequency_cm-1": 32, "speed_km_per_s": 5.2, "lifetime_ps": 26, "percent_of_heat": 4.7}, {"branch": 3, "at": "q = (0, 1/15, 0)", "equivalent_wavevectors": 2, "frequency_cm-1": 27, "speed_km_per_s": 4.7, "lifetime_ps": 21, "percent_of_heat": 2.9}, {"branch": 3, "at": "q = (0, 0, 1/7)", "equivalent_wavevectors": 2, "frequency_cm-1": 29, "speed_km_per_s": 4.7, "lifetime_ps": 17, "percent_of_heat": 2.5}, {"branch": 3, "at": "q = (1/7, 1/15, 0)", "equivalent_wavevectors": 4, "frequency_cm-1": 40, "speed_km_per_s": 4.7, "lifetime_ps": 9.7, "percent_of_heat": 2.4}, {"branch": 2, "at": "q = (0, 1/15, 1/7)", "equivalent_wavevectors": 4, "frequency_cm-1": 22, "speed_km_per_s": 2.6, "lifetime_ps": 30, "percent_of_heat": 2.4}, {"branch": 3, "at": "q = (1/7, 0, 1/7)", "equivalent_wavevectors": 2, "frequency_cm-1": 42, "speed_km_per_s": 4.7, "lifetime_ps": 12, "percent_of_heat": 1.5}, {"branch": 1, "at": "q = (0, 0, 1/7)", "equivalent_wavevectors": 2, "frequency_cm-1": 15, "speed_km_per_s": 2.5, "lifetime_ps": 30, "percent_of_heat": 1.3}, {"branch": 1, "at": "q = (1/7, 1/15, 0)", "equivalent_wavevectors": 4, "frequency_cm-1": 22, "speed_km_per_s": 2.8, "lifetime_ps": 15, "percent_of_heat": 1.3}], "heat_capacity_weighted_anharmonic_linewidth_percent_of_frequency": 4.4, "cubic_forces_at_classical_thermal_displacements_percent_of_harmonic": 22, "four_phonon_percent_of_heat_carrying_phonons_scattering": 10, "tunnelling_percent_of_conductivity": 15}, "structure": {"cell": {"a": 7.956, "b": 3.952, "c": 7.915, "beta": 90.15}, "sites": [["Gd", "4e", 0.2243, 0.2112, 0.3706], ["S", "4e", 0.1321, 0.7377, 0.1257], ["S", "4e", 0.4967, 0.6584, 0.3906]], "relaxed_in": "r²SCAN", "starting_structure": "a calculated one from the Materials Project"}, "ground_state": {"method": "r²SCAN", "program": "dft", "energy_above_hull_meV_per_atom": 5, "magnetic_order": "antiferromagnetic"}, "notes_on_the_results": {"notes": ["The direction of the lowest principal value lies 28° from a.", "The conductivity would be 10% higher without four-phonon scattering, and unchanged in the relaxation-time approximation.", "Our own correction for the longest sound waves, which phono3py's mesh samples poorly, gives 11% of the conductivity.", "The grains' walls are taken to scatter every phonon. The conductivity in grains includes 0.22 W/(m K) of tunnelling, which was calculated again with the walls' scattering added to the modes' widths. The values by axis within one grain include tunnelling.", "Tunnelling isn't calculated again for the mean values without four-phonon scattering and with one isotope of each element, but is held at 0.21 W/(m K).", "By the fitted force constants, the lowest optical mode at Γ is 66 cm⁻¹, moving the atoms mostly along c, with 96% of its kinetic energy on Gd; and the lowest mode of the waves that double the cell, at q = (1/2, 0, 0), is 45 cm⁻¹, moving the atoms mostly along c, with 85% of its kinetic energy on Gd and 15% on S (15% on S1). A mode can be low because its atoms are heavy, so these shares needn't show which atom is held most loosely.", "At 600 K its phonons are strongly damped. Heat then also shifts their frequencies, which is left out, and can change the value by a third or more.", "A separate calculation of its harmonic spectrum, by frozen waves, found no imaginary mode at its own wavevectors.", "The remaining notes are on the crystal's structure and ground state.", "At its size, the gap in r²SCAN is typically 20 to 40% too narrow, by our tests, and can be under half the real one."]}, "run_times": {"this_property": ["Drawing of randomly displaced supercells: 1 s on 4 vCPUs (AMD EPYC).", "r²SCAN single point, 39 runs (spin-polarised): from 12 s (36 atoms, 2×2×2 k-mesh) to 2.1 min (60 atoms, 2×2×2 k-mesh) on 16 vCPUs, summing to 25 min.", "r²SCAN single point, 13 runs (60 atoms, spin-polarised): from 3 s (2×2×2 k-mesh) to 4 s (10 k-points) on one H100 GPU, summing to 47 s.", "r²SCAN single point, 70 runs (spin-polarised): from 34 s (36 atoms, 2×2×2 k-mesh) to 7.0 min (60 atoms, 2×2×2 k-mesh) on 4 vCPUs, summing to 2.0 h.", "PBEsol single point, 3 runs (12 atoms, spin-polarised): from 19 s (40 k-points) to 61 s (160 k-points) on 4 vCPUs, summing to 1.7 min.", "PBEsol relaxation (12 atoms, 72 k-points, spin-polarised, 7 steps): 55 s on 4 vCPUs (Intel Xeon 6975P-C).", "PBEsol single point with band energies, 4 runs (12 atoms, 160 k-points, spin-polarised): from 32 s (bands at 12 k-points) to 2.3 min (bands at 167 k-points) on 4 vCPUs (Intel Xeon), summing to 4.9 min.", "PBEsol DFPT permittivity and Born charges with their ground state (12 atoms, 90 k-points, 360-point k-mesh for the field's response in a reduced basis, 1,440-point k-mesh for the sum of the electric susceptibility, spin-polarised): 11 min on 16 vCPUs (Intel Xeon).", "phono3py and FourPhonon, phonon Boltzmann transport with three-phonon scattering and randomly sampled four-phonon processes, after a fit of force constants to given forces (12 atoms, 735 three-phonon q-points): 4.4 min on 16 vCPUs (AMD EPYC).", "Together these used 19 vCPU-hours and 47 s of an H100."]}}